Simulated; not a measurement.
{"formula": "LiTi2O4", "space_group": "Fd-3m", "property": "the elastic constants, and the bulk, shear and Young's moduli, in a hybrid", "method": {"name": "small strains in a hybrid, starting from the crystal as relaxed in HSEsol", "program": "dft", "run_in": "HSEsol", "in_general": "The crystal is strained slightly along each independent direction, in the hybrid that relaxed it and its own magnetic order. Each cell's atoms are relaxed on a coarse k-mesh, and r²SCAN's change of stress on a fine one corrects for that, except in a magnetic or correlated insulator, or where a strain nearly closes r²SCAN's gap. The moduli are Hill's means at 0 K. The DFT code relaxes the crystal and each strained cell's atoms, and gives the stresses. Our own scripts combine them and fit the constants."}, "caution": "Some of these results are doubtful; see the notes after them.", "values": {"bulk_modulus_in_GPa": null, "shear_modulus_in_GPa": null, "Young's_modulus_in_GPa": null}, "structure": {"origin_choice": 2, "cell": {"a": 8.351}, "sites": [["Li", "8a", 0.125, 0.125, 0.125], ["Ti", "16d", 0.5, 0.5, 0.5], ["O", "32e", 0.2631, 0.2631, 0.2631]], "relaxed_in": "HSEsol", "starting_structure": "a measured one from the Crystallography Open Database"}, "notes_on_the_results": {"notes": ["There are no reliable elastic constants in HSEsol. A strained cell lies 0.2 meV per atom lower than it would if its stress were linear in the strain, so the stresses give no reliable elastic constants. That can happen where a strain lets an open shell's orbitals or spins settle into another state, or where the crystal is near an instability.", "A linear fit to the stresses all the same gives, in GPa, C₁₁ = 208, C₁₂ = 102, C₄₄ = 65.1 (atoms relaxed under strains of about 1%, averaged over magnetic domains). Hill's mean of those gives a bulk modulus of 137 GPa and a shear modulus of 60.1 GPa. These numbers may be far off, and don't count as results."]}, "run_times": {"this_calculation": ["HSEsol relaxation in a fixed cell for the elastic constants, 9 runs (14 atoms, 75 k-points, spin-polarised): from 7.3 min (6 steps) to 34 min (12 steps) on 16 vCPUs, summing to 2.5 h."]}}